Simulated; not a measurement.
{"formula": "C10H20N2O2", "space_group": "P-1", "property": "band gap", "method": {"name": "HSE06, without phonons or spin–orbit coupling, but for the values that name the coupling", "program": "dft", "known_error": "In our tests on crystals of molecules or rare-gas atoms, HSE06's gap was 2 to 4.6 eV narrower than our G₀W₀'s and 3.8 narrower than one measured band gap, though 0.3 above one edge of absorption."}, "notes": ["Coordinates of k are in the reciprocal axes of the conventional cell."], "caution": "The crystal's structure or ground state is in some doubt; see the notes after the results.", "structure": {"cell": {"a": 4.637, "b": 9.429, "c": 12.887, "alpha": 79.19, "beta": 90.67, "gamma": 82.84}, "sites": [["C", "2i", 0.0387, 0.3657, 0.1668], ["C", "2i", 0.031, 0.4491, 0.3419], ["C", "2i", 0.0776, 0.8066, 0.9431], ["C", "2i", 0.1307, 0.6216, 0.7339], ["C", "2i", 0.4716, 0.8049, 0.4496], ["C", "2i", 0.4847, 0.7881, 0.2586], ["C", "2i", 0.3552, 0.1898, 0.8453], ["C", "2i", 0.3582, 0.165, 0.6509], ["C", "2i", 0.499, 0.7463, 0.0725], ["C", "2i", 0.3116, 0.0052, 0.6774], ["H", "2i", 0.0875, 0.5459, 0.5858], ["H", "2i", 0.1046, 0.4713, 0.1319], ["H", "2i", 0.0607, 0.5603, 0.3052], ["H", "2i", 0.1754, 0.7297, 0.6952], ["H", "2i", 0.2348, 0.2872, 0.1846], ["H", "2i", 0.2085, 0.9336, 0.0433], ["H", "2i", 0.2465, 0.3891, 0.3646], ["H", "2i", 0.2581, 0.8711, 0.4396], ["H", "2i", 0.2668, 0.8501, 0.246], ["H", "2i", 0.1331, 0.2453, 0.8329], ["H", "2i", 0.1445, 0.2315, 0.637], ["H", "2i", 0.3066, 0.6094, 0.9489], ["H", "2i", 0.3411, 0.5567, 0.7583], ["H", "2i", 0.4803, 0.064, 0.3014], ["H", "2i", 0.1678, 0.9825, 0.7433], ["H", "2i", 0.2149, 0.9725, 0.6092], ["H", "2i", 0.4577, 0.6728, 0.282], ["H", "2i", 0.4366, 0.6905, 0.4697], ["H", "2i", 0.3477, 0.0738, 0.8741], ["H", "2i", 0.5859, 0.8315, 0.5166], ["O", "2i", 0.1282, 0.0982, 0.0922], ["O", "2i", 0.4195, 0.3764, 0.9436], ["N", "2i", 0.1364, 0.6798, 0.9118], ["N", "2i", 0.263, 0.8342, 0.0215]], "relaxed_in": "r²SCAN+rVV10", "starting_structure": "a measured one from the Crystallography Open Database"}, "values": {"band_gap_eV": 5.93, "gap_type": "direct", "valence_top_at": "zone-boundary point k = (0, 0, 0.5)", "conduction_bottom_at": "zone-boundary point k = (0, 0, 0.5)", "least_direct_gap_eV": 5.93, "band_gap_with_spin_orbit_eV": 5.93}, "ground_state": {"method": "r²SCAN+rVV10", "program": "dft", "energy_above_hull_meV_per_atom": 69, "band_gap_eV": 4.83, "magnetic_order": "none"}, "notes_on_the_results": {"notes": ["Spin–orbit coupling doesn't change the gap in r²SCAN on this structure, and so is taken not to change HSE06's.", "The remaining notes are on the crystal's structure and ground state.", "The crystal's relaxation moved far from the starting structure.", "Its volume ends 13% smaller and its cell's a ends 10% shorter than in the measured structure from which it began. The calculation leaves out thermal and zero-point expansion."]}, "run_times": {"this_property": ["HSE06 single point with band energies (68 atoms, 12 k-points, bands at 5 k-points): 55 s on 16 vCPUs (Intel Xeon).", "r²SCAN single point, 2 runs (68 atoms): 10 s (20 k-points) and 39 s (96 k-points) on 16 vCPUs (Intel Xeon).", "r²SCAN single point with band energies, 2 runs (68 atoms, 20 k-points): 17 s (bands at 31 k-points) and 34 s (bands at 82 k-points) on 16 vCPUs (Intel Xeon).", "r²SCAN+SOC single point with band energies (68 atoms, 20 k-points, with a search for the band edges over many further k-points): 34 s on 16 vCPUs (Intel Xeon).", "Together these used 50 vCPU-minutes.", "Of these, the runs added for a study of the band edges with spin–orbit coupling (methods run: r²SCAN, r²SCAN+SOC) used 36 vCPU-minutes.", "A calculation may also rest on runs that weren't added for it."]}}